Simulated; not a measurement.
{"formula": "Na2Be4(B2O5)(BO3)2", "space_group": "P1", "property": "formation and cohesive energy", "units": {"formation energy": "eV per atom", "cohesive energy": "eV per atom"}, "notes": ["These energies are for 0 K, without zero-point motion, and without spin–orbit coupling unless their method names it.", "The starting structure is a measured one from the Crystallography Open Database, with 168 atoms in the primitive cell.", "A method without structure_from relaxed the crystal itself. Its time sums all of its runs on this crystal, with any search of magnetic orders. A method with structure_from starts from that ground state, whose runs its time leaves out, and so does one with relaxed_again_from, which then relaxes the crystal by its own method. Runs on elements and free atoms, which many crystals share, are mostly left out too. Machines differ, so like runs' times can differ severalfold. K-points are counted before symmetry."], "calculated": {"the local density approximation": [{"method": "LDA", "program": "our DFT code", "notes": ["Its PAW files were made for PBE, and in tests two programs' LDA formation energies typically differed by 0.01 eV per atom, and by 0.02 in oxides."], "values": {"formation energy": -2.787}, "vCPU_hours": 5.0, "longest_run": "Our DFT code, LDA single point with band energies (168 atoms, 8 k-points, bands at 40 k-points): 5.3 min on 16 vCPUs (AMD EPYC)"}], "GGAs": [{"method": "BLYP", "program": "our DFT code", "values": {"formation energy": -2.684}, "vCPU_hours": 3.9, "longest_run": "Our DFT code, BLYP single point (168 atoms, 32 k-points): 3.1 min on 16 vCPUs (Intel Xeon)"}, {"method": "PBE", "program": "VASP 6.6.1", "values": {"formation energy": -2.496}}, {"method": "PBE", "program": "our DFT code", "values": {"formation energy": -2.501}, "vCPU_hours": 3.2, "longest_run": "Our DFT code, PBE single point (168 atoms, 32 k-points): 2.7 min on 16 vCPUs (AMD EPYC)"}, {"method": "PBEsol", "program": "our DFT code", "values": {"formation energy": -2.55}, "vCPU_hours": 3.3, "longest_run": "Our DFT code, PBEsol single point with band energies (168 atoms, 8 k-points, bands at 44 k-points): 2.8 min on 16 vCPUs (AMD EPYC)"}, {"method": "PBEsol", "program": "VASP 6.6.1", "values": {"formation energy": -2.548}}, {"method": "revPBE", "program": "our DFT code", "values": {"formation energy": -2.382}, "vCPU_hours": 4.1, "longest_run": "Our DFT code, revPBE single point (168 atoms, 32 k-points): 4.2 min on 16 vCPUs (AMD EPYC)"}, {"method": "RPBE", "program": "our DFT code", "values": {"formation energy": -2.374}, "vCPU_hours": 3.5, "longest_run": "Our DFT code, RPBE single point with band energies (168 atoms, 8 k-points, bands at 36 k-points): 2.9 min on 16 vCPUs (Intel Xeon)"}], "GGAs with dispersion forces": [{"method": "BEEF-vdW", "program": "VASP 6.6.1", "values": {"formation energy": -2.513}}, {"method": "optB86b-vdW", "program": "VASP 6.6.1", "values": {"formation energy": -2.638}}, {"method": "optB88-vdW", "program": "VASP 6.6.1", "values": {"formation energy": -2.738}}, {"method": "PBE+D3", "program": "our DFT code", "values": {"formation energy": -2.516}, "vCPU_hours": 5.1, "longest_run": "Our DFT code, PBE+D3 single point with band energies (168 atoms, 8 k-points, bands at 44 k-points): 6.8 min on 16 vCPUs (Intel Xeon)"}, {"method": "rev-vdW-DF2", "program": "VASP 6.6.1", "values": {"formation energy": -2.635}}, {"method": "revPBE+D3", "program": "our DFT code", "values": {"formation energy": -2.407}, "vCPU_hours": 3.7, "longest_run": "Our DFT code, revPBE+D3 single point (168 atoms, 30 k-points): 2.8 min on 16 vCPUs (AMD EPYC)"}, {"method": "rVV10", "program": "VASP 6.6.1", "values": {"formation energy": -2.649}}, {"method": "vdW-DF-cx", "program": "VASP 6.6.1", "values": {"formation energy": -2.575}}, {"method": "vdW-DF2", "program": "VASP 6.6.1", "values": {"formation energy": -2.803}}, {"method": "vdW-DF3-opt2", "program": "VASP 6.6.1", "values": {"formation energy": -2.662}}], "meta-GGAs": [{"method": "LAK", "program": "VASP 6.6.1", "values": {"formation energy": -2.682}}, {"method": "MS2", "program": "VASP 6.6.1", "values": {"formation energy": -2.56}}, {"method": "revTPSS", "program": "VASP 6.6.1", "notes": ["In our tests this functional took one or more elements, which it isn't run on, to energies that seem too low by over 0.1 eV per atom. A compound could do the same."], "values": {"formation energy": -2.494}}, {"method": "r²SCAN", "program": "our DFT code", "values": {"formation energy": -2.697, "cohesive energy": 6.19}, "vCPU_hours": 4.4, "longest_run": "Our DFT code, r²SCAN single point (168 atoms, 32 k-points): 3.7 min on 16 vCPUs (Intel Xeon)"}, {"method": "r²SCAN", "program": "VASP 6.6.1", "values": {"formation energy": -2.696, "cohesive energy": 6.17}}, {"method": "r²SCAN+D3", "program": "our DFT code", "values": {"formation energy": -2.707}, "vCPU_hours": 4.3, "longest_run": "Our DFT code, r²SCAN+D3 single point with band energies (168 atoms, 8 k-points, bands at 44 k-points): 4.7 min on 16 vCPUs (Intel Xeon)"}, {"method": "r²SCAN+D4", "program": "our DFT code", "values": {"formation energy": -2.724}, "vCPU_hours": 5.1, "longest_run": "Our DFT code, r²SCAN+D4 single point (168 atoms, 32 k-points): 3.7 min on 16 vCPUs (Intel Xeon)"}, {"method": "r²SCAN+rVV10", "program": "our DFT code", "values": {"formation energy": -2.726, "cohesive energy": 6.27}, "vCPU_hours": 3.6, "longest_run": "Our DFT code, r²SCAN+rVV10 single point with band energies (168 atoms, 8 k-points, bands at 44 k-points): 2.7 min on 16 vCPUs (AMD EPYC)"}, {"method": "SCAN", "program": "VASP 6.6.1", "values": {"formation energy": -2.735}}], "hybrid functionals": [{"method": "B3LYP", "program": "our DFT code", "values": {"formation energy": -2.794}, "vCPU_hours": 10, "longest_run": "Our DFT code, B3LYP relaxation (168 atoms, 2 k-points, 6 steps): 5.0 min on 32 vCPUs (AMD EPYC)"}, {"method": "HSE06", "program": "our DFT code", "values": {"formation energy": -2.606}, "vCPU_hours": 8.2, "longest_run": "Our DFT code, r²SCAN single point (168 atoms, 32 k-points): 3.7 min on 16 vCPUs (Intel Xeon)"}, {"method": "HSE06", "program": "VASP 6.6.1", "values": {"formation energy": -2.605}}, {"method": "HSE06+D3", "program": "our DFT code", "values": {"formation energy": -2.618}, "vCPU_hours": 7.8, "longest_run": "Our DFT code, r²SCAN+rVV10 single point with band energies (168 atoms, 8 k-points, bands at 44 k-points): 6.8 min on 16 vCPUs (Intel Xeon)"}, {"method": "HSEsol", "program": "our DFT code", "values": {"formation energy": -2.662}, "vCPU_hours": 343, "longest_run": "Our DFT code, HSEsol single point with band energies, unfinished (168 atoms, 4 k-points, bands at 1 k-point): 10 h on 32 vCPUs (Intel Xeon)"}, {"method": "PBE0", "program": "our DFT code", "values": {"formation energy": -2.608}, "vCPU_hours": 10, "longest_run": "Our DFT code, PBE0 single point with band energies (168 atoms, 4 k-points, bands at 2 k-points): 4.6 min on 32 vCPUs (AMD EPYC)"}, {"method": "r²SCAN0", "program": "our DFT code", "values": {"formation energy": -2.744}, "vCPU_hours": 8.1, "longest_run": "Our DFT code, r²SCAN single point (168 atoms, 32 k-points): 3.7 min on 16 vCPUs (Intel Xeon)"}, {"method": "r²SCANh", "program": "our DFT code", "values": {"formation energy": -2.717}, "vCPU_hours": 8.3, "longest_run": "Our DFT code, r²SCAN single point with band energies (168 atoms, 8 k-points, bands at 44 k-points): 3.8 min on 16 vCPUs (AMD EPYC)"}]}, "without_a_value": [{"methods": ["AM05 in VASP"], "why": "It ran, and gave no value of this that we count. Its report says: Elemental O couldn't be calculated in AM05, so there is no formation energy."}, {"methods": ["r²SCAN in ABINIT"], "why": "It gave no result. The electrons did not reach self-consistency."}, {"methods": ["r²SCAN-L in VASP"], "why": "Our set-up doesn't run it."}, {"methods": ["OFR2 in VASP"], "why": "Our set-up doesn't run it."}]}